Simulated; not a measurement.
{"formula": "Tl4Sc3NpTe8", "space_group": "R-3m", "property": "effective masses", "method": {"name": "r²SCAN+rVV10 without spin–orbit coupling or phonons, as the bare bands' conductivity masses, averaged over each edge's carriers at 300 K", "program": "The DFT code and BoltzTraP2 26.3.1", "known_error": "We have no test on magnets or on f bands, whose masses depend strongly on the functional."}, "notes": ["A carrier's mass is the harmonic mean over directions.", "The distance to the next band is the least at one k-point, among the states within 0.1 eV of the edge.", "The masses are averaged over magnetic domains.", "The moments are held in their order, which a real crystal may have lost at 300 K. Another order, even of nearly the same energy, can halve or double a heavy mass.", "The calculated cell is nearly 8 copies of a smaller one. That folds the bands, so the next band can be the same one, brought from another wavevector.", "In reality an actinide's 5f bands are much changed by spin–orbit coupling and by correlation, which are left out, so the figures for any edge that is made of them are only a rough guide.", "The remaining notes are on the crystal's structure and ground state.", "A partly filled 5f shell has several states in r²SCAN, and a calculation can end in one that is up to 0.1 eV per atom above the lowest, with another gap and another ranking of the magnetic orders.", "The ground state's moments on neptunium are the spins alone, without the orbital moments that spin–orbit coupling brings. The real moments on neptunium, and their order, may be quite different, or they may vanish.", "The ground state's band edges weren't searched for again with spin–orbit coupling, so its gap with that may be too wide. The ground state's two gaps alone don't show whether spin–orbit coupling has inverted the bands.", "With spin–orbit coupling a gap in r²SCAN+rVV10 is usually too narrow, unless the bands are inverted, so it needn't be nearer the real one than the gap without.", "r²SCAN+rVV10 can choose the wrong magnetic order, or give one to a crystal that really has none."], "caution": "Some of these results are doubtful; see the notes after them.", "values": {"electron_mass_mₑ": 1.0, "electron_masses_by_direction_mₑ": {"in the ab plane": 0.68, "along c": 29}, "electron_density_of_states_mass_mₑ": 2.8, "effective_density_of_conduction_states_at_300_K_per_cm3": 1.1e+20, "distance_to_the_next_conduction_band_of_its_spin_eV": 0.0, "hole_mass_mₑ": 0.26, "hole_masses_by_direction_mₑ": {"in the ab plane": 0.36, "along c": 0.17}, "hole_density_of_states_mass_mₑ": 0.27, "effective_density_of_valence_states_at_300_K_per_cm3": 3.5e+18, "distance_to_the_next_valence_band_of_its_spin_eV": 0.29}, "structure": {"cell": {"a": 8.615, "c": 24.106}, "sites": [["Tl", "3a", 0, 0, 0], ["Tl", "9e", 0.5, 0, 0], ["Sc", "9d", 0.5, 0, 0.5], ["Np", "3b", 0, 0, 0.5], ["Te", "6c", 0, 0, 0.2343], ["Te", "18h", 0.1589, 0.8411, 0.0966]], "relaxed_in": "r²SCAN+rVV10", "starting_structure": "a calculated one from the Alexandria database"}, "ground_state": {"method": "r²SCAN+rVV10", "program": "dft", "energy_above_hull_meV_per_atom": 13, "magnetic_order": "antiferromagnetic", "kind_of_order_is_decided_in_this_method": false}, "notes_on_the_results": {"notes": ["Spin–orbit coupling, which is left out, takes much of r²SCAN+rVV10's gap, so the real masses may be far from these, and even several times lighter.", "The remaining notes are on the crystal's structure and ground state.", "The magnetic order is undecided, since the lowest states are too close to rank with confidence.", "In r²SCAN+rVV10, a gap as narrow as this crystal's is often half the real one, or less."]}, "run_times": {"this_property": ["r²SCAN+rVV10 single point with band energies, 7 runs (32 atoms, 54 k-points, spin-polarised): from 67 s (bands at 1 k-point) to 40 min (bands at 256 k-points) on 16 vCPUs, summing to 72 min.", "BoltzTraP2, band interpolation and Boltzmann transport (32 atoms, 20 bands, 658 irreducible k-points): 16 s on 4 vCPUs (AMD EPYC).", "Together these used 19 vCPU-hours."]}}